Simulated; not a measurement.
{"formula": "Zr4SnC2", "space_group": "Cmcm", "property": "optical response and colour of a metal", "method": {"name": "r²SCAN", "program": "dft", "known_error": "In our tests on 21 metals, its reflectance near 633 nm missed the measured one by 4 percentage points in the median, but by 19 to 28 in copper, TiN and AuAl₂, and in an earlier test by 38 in VN."}, "notes": ["The spectrum is that of independent particles, without local fields or spin–orbit coupling. The free electrons' damping isn't calculated, but taken as 0.1 eV. The transitions between bands are smeared by 0.1 eV, and their lifetimes, which would smooth peaks and dips, are left out.", "A reflectance is a flat surface's at normal incidence, and the colour is that of its mirror reflection in daylight. They and ε are means over polarisations. The film is free-standing and has that mean ε, and the sunlight is AM1.5G. The sphere is far smaller than the wavelength, and a value for a range is a mean over photon energy.", "The lowest plasmon is taken as the first energy at which ε₁ rises through zero with an ε₂ under 2, or under 5 if that zero is sharp. The strongest peak of energy loss can lie far higher. Over 8 eV ε₁ often grazes zero, so the plasmon can be many eV wide, and another zero could have counted. Its energy hasn't been tested against measurement."], "values": {"unscreened_plasma_energy_of_free_electrons_eV": 3.25, "least_unscreened_plasma_energy_over_polarisations_eV": 2.51, "polarisation_of_plasmon_and_onset": "along a", "lowest_plasmon_eV": 17.72, "interband_onset_eV": null, "reflectance_percent": {"450 nm": 46, "550 nm": 44, "633 nm": 43, "650 nm": 43}, "permittivity_at_633_nm": {"ε1": 7.2, "ε2": 14}, "interband_ε2": {"0.5 eV": 41, "0.75 eV": 33, "1 eV": 25, "1.25 eV": 20, "1.5 eV": 16, "2 eV": 14, "3 eV": 14, "5 eV": 8.3}, "colour_CIELAB": {"L*": 72, "a*": 0, "b*": -2, "C*": 2}, "sunlight_absorbed_by_an_opaque_piece_percent": 51, "daylight_through_a_10_nm_film_percent": 29, "width_of_hyperbolic_range_eV": 0.0, "absorption_of_a_small_sphere_in_water_um2_per_um3": {"400 to 700 nm": 13, "700 to 1350 nm": 6.8}, "mean_interband_ε2_from_800_to_2500_nm": 26}, "structure": {"cell": {"a": 3.467, "b": 11.548, "c": 12.146}, "sites": [["Zr", "4a", 0, 0, 0], ["Zr", "4c", 0, 0.4108, 0.25], ["Zr", "8f", 0, 0.2592, 0.6017], ["Sn", "4c", 0, 0.1084, 0.25], ["C", "8f", 0, 0.3647, 0.0602]], "relaxed_in": "r²SCAN", "starting_structure": "a calculated one from the Alexandria database"}, "ground_state": {"method": "r²SCAN", "program": "dft", "energy_above_hull_meV_per_atom": 77, "magnetic_order": "none"}, "notes_on_the_results": {"notes": ["The free electrons' plasma energy is 3.25 eV (4.3 along a, 2.5 along b and 2.6 along c). The plasmon is given for light polarised along a, where the crystal conducts best. That polarisation's ε₁ first rises through zero at 1.67 eV, but with an ε₂ of 15 that is too damped to count as a plasmon. The lowest zero that is sharp, or has little loss, is the plasmon at 17.72 eV.", "For light polarised along a, the ε₂ of the transitions between bands is already over 1 at 0.3 eV, the lowest energy that is looked at, so no onset is given. A clear window, in which it stays under 1 just above the plasmon, is looked for only where the plasmon lies under 5 eV.", "At 633 nm, depending on the polarisation, it reflects 44% along a, 43% along b and 42% along c, a contrast of 2 points.", "The absorption of a small sphere of it in water has no strong, clear peak between 0.5 and 5 eV, but rises to 49 μm² per μm³ by 5 eV. The sphere's plasmon needs ε₁ near −3.5 and a small ε₂.", "From 0.33 eV to 1.67 eV, ε₁ is negative for one polarisation and positive for another, and that is the widest of several such stretches. But to count as hyperbolic it has to be larger in size than ε₂ in both, and no such range is 0.05 eV wide. Within that stretch it comes nearest at 0.84 eV, where ε is −13 + 33i along a, −5.7 + 32i along b and 9.6 + 27i along c."]}, "run_times": {"this_property": ["r²SCAN single point with independent-particle optics (14 atoms, 324 k-points, 184 bands, k·p interpolation between the k-points): 35 s on 16 vCPUs (AMD EPYC)."]}}